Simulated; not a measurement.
{"formula": "Cu5In", "space_group": "C2/m", "property": "Bader charges", "method": {"name": "r²SCAN, with Bader's analysis of the density", "program": "our DFT code", "known_error": "In our tests on over 100 crystals, our DFT code's and VASP's mean charges of an element differed by 0.01 e in the median, and by about 0.3 e at most, in perchlorates, where our DFT code's match a calculation with all the electrons."}, "notes": ["A Bader charge is not an oxidation state: in a salt it's usually smaller, and in an alloy it also counts how the atoms share the space.", "Our own script averages the atoms' charges, and gives any maximum of the density on a bond between two like atoms of a non-metal or metalloid to those atoms.", "Electrons between the atoms, as in an electride, count as an atom's unless the density has a maximum there."], "values": {"mean_charges_e": {"Cu": -0.07, "In": 0.37}, "mean_basin_volumes_Å3": {"Cu": 12.5, "In": 15.9}}, "structure": {"cell": {"a": 8.33, "b": 3.694, "c": 5.354, "beta": 108.04}, "sites": [["Cu", "2a", 0, 0, 0], ["Cu", "4i", 0.3258, 0, 0.1516], ["Cu", "4i", 0.3349, 0, 0.6864], ["In", "2c", 0, 0, 0.5]], "relaxed_in": "r²SCAN", "starting_structure": "a calculated one from the Alexandria database"}, "ground_state": {"method": "r²SCAN", "program": "our DFT code", "energy_above_hull_meV_per_atom": 39, "magnetic_order": "none"}, "run_times": {"this_property": ["Our DFT code, r²SCAN single point with Bader charges (6 atoms, 1,323 k-points): 52 s on 4 vCPUs (Intel Xeon)."]}}